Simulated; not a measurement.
{"formula": "MgAl2C2", "space_group": "P-3m1", "property": "point defect", "of": {"defect": "interstitial Al"}, "method": {"name": "r²SCAN supercell at one k-point, searched from several starting structures in PBEsol, corrected for its size, and set against HSE06's band edges", "program": "VASP 6.6.1, with our DFT code for the band edges and the permittivity, and pydefect 0.10.1 for the correction", "known_error": "This sort of defect wasn't checked systematically, but donors' levels deeper than 0.1 eV were 0.4 eV from measured ones on average, and anion vacancies' 0.6 eV; formation energies were 0.5 eV off for Schottky and Frenkel pairs, nearly all in halides, and a like calculation of neutral oxygen vacancies was 0.8 eV off."}, "notes": ["Charges from +3 to +1 were calculated, in a supercell of 90 atoms whose images lie 10.1 Å apart. There, at one mean-value k-point, away from Γ, VASP relaxed nine defect structures with PBEsol, and then, with r²SCAN, the best at each charge that the defect held. A relaxation stops, often at its first step in the second functional, once it is predicted to gain under 4 meV more in the first or 8 meV in the second, and that gain is counted. One that runs out of steps may have up to 50 meV left. The size correction (after Kumagai and Oba) uses a static permittivity of 15 to 30 by axis.", "Aligned by the mean electrostatic potential, HSE06's valence-band top lies 0.42 eV below r²SCAN's, and its conduction-band bottom 0.04 eV below r²SCAN's, whose gap is 2.12 eV with the supercell's settings. Unless it is said below, a deep level stays put while those edges move, so its depth changes by that edge's shift.", "The remaining notes are on the crystal's structure and ground state.", "The gap in r²SCAN is typically 20 to 30% too narrow, by our tests."], "caution": "Some of these results are doubtful; see the notes after them.", "values": {"host_band_gap_eV": 2.49, "stable_charges": [3, 2, 1, 0], "further_charges_may_be_stable": true, "transition_levels": [{"charges": "+3/+2", "above_valence_band_eV": 1.28, "below_conduction_band_eV": 1.21}, {"charges": "+2/+1", "above_valence_band_eV": 1.97, "below_conduction_band_eV": 0.53}, {"charges": "+1/0", "above_valence_band_eV": 2.48, "below_conduction_band_eV": 0.01, "kind": "shallow donor"}], "formation_energy_with_fermi_level_at_valence_band_top_eV": {"+3": 1.78, "+2": 3.06, "+1": 5.03, "0": 7.51}, "formation_energy_with_fermi_level_in_mid_gap_eV": 5.52, "growth_for_these_energies": {"favours_the_defect": "most", "chemical_potentials_from_elements_at_0_K_eV": {"Al": -0.12}, "in_equilibrium_with": ["elemental Mg", "solid Al₄C₃ from the Materials Project"]}, "opposite_growth": {"chemical_potentials_from_elements_at_0_K_eV": {"Al": -0.47}, "in_equilibrium_with": ["elemental C", "elemental Mg"], "adds_to_formation_energy_eV": 0.35}, "unpaired_electrons": {"+3": 0, "+2": 1, "+1": 0}, "capture_of_a_carrier": {"charge_before": 2, "captures": "hole", "zero_phonon_line_eV": 1.28, "relaxation_energy_eV": 0.72, "mean_phonon_energy_meV": 49, "huang_rhys_factor": null, "classical_barrier_to_nonradiative_capture_eV": 0.11, "emission_peak_if_radiative_eV": 0.56, "emission_width_at_300_K_eV": 0.52}}, "structure": {"cell": {"a": 3.373, "c": 5.785}, "sites": [["Mg", "1a", 0, 0, 0], ["Al", "2d", "1/3", "2/3", 0.3506], ["C", "2d", "1/3", "2/3", 0.7296]], "relaxed_in": "r²SCAN", "starting_structure": "a measured one from the Crystallography Open Database"}, "ground_state": {"method": "r²SCAN", "program": "our DFT code", "energy_above_hull_meV_per_atom": 0, "magnetic_order": "none"}, "notes_on_the_results": {"notes": ["The level (+1/0) is shallow: no supercell had that charge, and a hydrogen-like model with a calculated band mass of 0.37 free-electron masses binds it by roughly 0.014 eV.", "At a charge of +3, it has 4 C at 1.89 to 2.17 Å and 1 Al at 2.16 Å. At a charge of +2, with one unpaired electron and 55% of the atoms' spin on one Al and one Mg, it has 3 C at 1.98 to 2.08 Å, 1 Al at 2.30 Å and 1 Mg at 2.32 Å, and one Mg atom has moved 1.2 Å away from it. At a charge of +1, it has 3 C at 2.04 to 2.12 Å, 1 Mg at 2.28 Å and 1 Al at 2.32 Å, and one Mg atom has moved 1.2 Å away from it.", "From its element at 0 K, whatever else that would form, it costs 0.12 eV less.", "At a charge of +2 the defect can capture a hole from the valence-band top, which frees 1.28 eV. The atoms then move, by 7.0 amu^½ Å in mass-weighted distance, and give 0.72 eV to phonons, so the emission peaks at 0.56 eV. Of that relaxation, 0.14 eV is the correction for the cell's size, mostly for the ions' polarisation beyond it. The motion and its forces are only those within the cell. By the forces that set off that motion, the phonons' mean energy is 49 meV, and so the Huang–Rhys factor is 15. That makes the band 0.44 eV wide at half its height in the cold, and 0.52 eV at 300 K. The two states' parabolas cross 0.11 eV up, which is the classical barrier to capture without light. Any error in HSE06's gap passes into these energies. Stiff modes rule the phonons' mean energy, and far softer ones the atoms' motion, so that Huang–Rhys factor can't be trusted. In our tests in GaN, this method's emission peaks were 0.15 to 0.9 eV too low.", "No run was made at a charge of 0, so a deeper state there isn't ruled out. No run was made at a negative charge, since the search stops where PBEsol shows no level of the defect's own for more electrons, so such a state isn't ruled out. No search was made for a distortion that traps its electron on the host's atoms, and one so light is taken to stay free.", "Each charge's spin was chosen at a k-point that splits degenerate levels, and in PBEsol unless another came close there, so a higher one may be the true one. Only its likeliest places were calculated, so a lower one may have been missed. Only the nearest neighbours are listed, so longer bonds may be left out. HSE06 often makes so wide a gap too narrow, by a few tenths of an eV or, in the widest, by over 2 eV, so levels may lie further from one edge or both than is given, and one just inside the true gap may be missed. The edges' error also passes into the formation energies of charged states, and of those with a shallow or localised carrier."]}, "run_times": {"this_property": ["Our DFT code, r²SCAN single point (5 atoms, 196 k-points): 5 s on 4 vCPUs (AMD EPYC).", "Our DFT code, HSE06 single point with band energies (5 atoms, 196 k-points, bands at 3 k-points): 16 s on 16 vCPUs (AMD EPYC).", "Our DFT code, r²SCAN single point with band energies (5 atoms, 375 k-points, bands at 4 k-points): 3 s on 4 vCPUs (Intel Xeon 6975P-C).", "Our DFT code, r²SCAN DFPT Γ-point phonons, permittivity and Born charges with their ground state (5 atoms, 196 k-points, further k-points of its own for the field's response): 10 s on 4 vCPUs (AMD EPYC 9R45).", "pydefect, finite-size charge corrections, 15 runs: 2 to 4 s each on 4 vCPUs, summing to 38 s.", "Its runs, timed or not, include those on the perfect crystal, and any on an element, but not those behind its hull of competing phases."]}}